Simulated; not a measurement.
{"formula": "Pb4Zn2Si3O11(SO4)", "space_group": "P2_1", "property": "relaxed structure and formation energy", "method": {"name": "r²SCAN", "program": "dft", "known_error": "On oxides and halides in our tests, it missed measured formation enthalpies by 0.07 eV per atom and volumes by 1% on average. Its competing phases and elements may have used any of our builds. Put on one zero, their energies agreed within 0.13 meV per atom in nine of ten, but about one magnetic run in fifty ended in another state."}, "notes": ["A learned potential took the relaxation's first steps, and DFT finished it. No distortion of lower symmetry was looked for, except any that an order of spins or orbitals brings, so the crystal may be unstable against one.", "The values with spin–orbit coupling rest on a further run, with no atom moved. All the others leave it out. In our tests on four compounds of Pb, formation energies lay 0.12 eV per atom below measured enthalpies on average without the coupling, and 0.03 below with it.", "The hull is built from a list of measured and predicted phases of these elements, in the same method. Most of those were relaxed by a learned potential and then loosely by DFT, which in a few left the potential's cell as it was.", "Without spin–orbit coupling, which lowers free atoms of Tl, Pb, Bi and Po, the cohesive energy is too high.", "A label such as Pb1 counts that element's sites, in the structure's order.", "Our list of phases has no other structure of this formula, so none was compared.", "The gap in r²SCAN is typically 20 to 30% too narrow, by our tests.", "With spin–orbit coupling a gap in r²SCAN is usually too narrow, so it needn't be nearer the real one than the gap without."], "caution": "Some of these results are doubtful; see the notes after them.", "structure": {"cell": {"a": 11.342, "b": 5.259, "c": 12.631, "beta": 108.06}, "sites": [["Pb", "2a", 0.0434, 0, 0.386], ["Pb", "2a", 0.2335, 0.3416, 0.9378], ["Pb", "2a", 0.3161, 0.47, 0.6285], ["Pb", "2a", 0.3483, 0.4561, 0.2832], ["Zn", "2a", 0.1398, 0.9343, 0.1127], ["Zn", "2a", 0.4199, 0.9618, 0.8534], ["Si", "2a", 0.0148, 0.4361, 0.1551], ["Si", "2a", 0.1386, 0.0122, 0.6837], ["Si", "2a", 0.4232, 0.9726, 0.1244], ["S", "2a", 0.3525, 0.9422, 0.468], ["O", "2a", 0.0216, 0.0449, 0.7355], ["O", "2a", 0.0288, 0.1318, 0.1688], ["O", "2a", 0.097, 0.1861, 0.5718], ["O", "2a", 0.1008, 0.0239, 0.9527], ["O", "2a", 0.1426, 0.5759, 0.1531], ["O", "2a", 0.1552, 0.7158, 0.6605], ["O", "2a", 0.2608, 0.1399, 0.7734], ["O", "2a", 0.2631, 0.7261, 0.4299], ["O", "2a", 0.283, 0.1829, 0.4304], ["O", "2a", 0.3072, 0.0866, 0.1616], ["O", "2a", 0.3872, 0.0405, 0.9919], ["O", "2a", 0.3962, 0.9358, 0.5921], ["O", "2a", 0.4383, 0.6691, 0.1495], ["O", "2a", 0.4487, 0.6234, 0.8102], ["O", "2a", 0.4542, 0.9185, 0.4203]], "relaxed_in": "r²SCAN", "before_relaxation": {"source": "a measured one from the Crystallography Open Database", "space_group": "P2_1", "cell": {"a": 11.362, "b": 5.266, "c": 12.655, "beta": 108.16}, "sites": [["Pb", "2a", 0.0434, 0, 0.3867], ["Pb", "2a", 0.2324, 0.3443, 0.9377], ["Pb", "2a", 0.3164, 0.4711, 0.6288], ["Pb", "2a", 0.3492, 0.4558, 0.2833], ["Zn", "2a", 0.1393, 0.9347, 0.1125], ["Zn", "2a", 0.4195, 0.9646, 0.854], ["Si", "2a", 0.0145, 0.4375, 0.1557], ["Si", "2a", 0.1384, 0.0138, 0.6829], ["Si", "2a", 0.4225, 0.9754, 0.1245], ["S", "2a", 0.3526, 0.9491, 0.4675], ["O", "2a", 0.0224, 0.0465, 0.7357], ["O", "2a", 0.0277, 0.1349, 0.168], ["O", "2a", 0.0954, 0.1881, 0.5708], ["O", "2a", 0.1023, 0.0279, 0.9527], ["O", "2a", 0.1409, 0.5786, 0.1523], ["O", "2a", 0.1551, 0.7149, 0.6567], ["O", "2a", 0.2606, 0.1464, 0.7732], ["O", "2a", 0.2641, 0.7322, 0.4279], ["O", "2a", 0.2811, 0.1873, 0.4317], ["O", "2a", 0.3074, 0.089, 0.1629], ["O", "2a", 0.3852, 0.0503, 0.9907], ["O", "2a", 0.3944, 0.9416, 0.59], ["O", "2a", 0.4368, 0.6723, 0.1474], ["O", "2a", 0.4501, 0.6305, 0.8113], ["O", "2a", 0.4562, 0.9239, 0.4214]]}}, "values": {"formation_energy_eV_per_atom": -2.075, "energy_above_hull_meV_per_atom": 0, "cohesive_energy_eV_per_atom": 5.03, "band_gap_eV": 3.97, "gap_is_direct": false, "least_direct_gap_eV": 4.0, "density_g_per_cm3": 6.1, "volume_Å3_per_atom": 14.33, "magnetic_order": "none", "formation_energy_with_spin_orbit_eV_per_atom": -2.021, "band_gap_with_spin_orbit_eV": 3.6, "least_direct_gap_with_spin_orbit_eV": 3.63, "dimensions_of_bonding": 3, "is_polar": true, "nearest_neighbours_Å": {"S–O": 1.46, "Si–O": 1.61, "Zn–O": 1.92, "Pb–O": 2.3}, "neighbours": {"Pb1": "7 O (3 at 2.43 to 2.46 and 4 at 2.77 to 2.82 Å) [1 more O at 3.23 Å]", "Pb2": "4 O (2 at 2.30, 1 at 2.43 and 1 at 3.00 Å) [distorted PbO₃ trigonal pyramid; 2 more O at 3.24 to 3.31 Å]", "Pb3": "8 O at 2.37 to 2.87 Å [1 more O at 3.03 Å]", "Pb4": "7 O at 2.43 to 3.01 Å [2 more O at 3.34 to 3.38 Å]", "Zn1 and Zn2": "4 O at 1.92 to 2.01 Å [ZnO₄, with angles of 88 to 123°]", "Si1, Si2 and Si3": "4 O at 1.61 to 1.66 Å [SiO₄ tetrahedron, angles 103 to 114°]", "S": "4 O (1 at 1.46, 2 at 1.49 and 1 at 1.50 Å)", "O1": "2 Si at 1.66 Å (137° apart) and 1 Pb at 2.82 Å", "O2 and O13": "1 Si at 1.61 to 1.63 Å, 1 Zn at 1.93 to 1.95 Å (Si–O–Zn 123 to 126°) and 1 Pb at 2.49 to 2.78 Å", "O3": "1 Si at 1.63 Å and 3 Pb (1 at 2.44, 1 at 2.46 and 1 at 2.80 Å)", "O4, O5, O11 and O14": "1 Si at 1.63 to 1.64 Å, 1 Zn at 1.92 to 1.99 Å (Si–O–Zn 120 to 145°) and 1 Pb at 2.30 to 2.48 Å", "O6": "1 Si at 1.61 Å and 2 Pb at 2.37 and 2.43 Å", "O7 and O10": "1 Si at 1.64 Å, 1 Zn at 1.97 to 2.01 Å (Si–O–Zn 123 to 126°) and 2 Pb (1 at 2.43 and 1 at 2.73 to 3.00 Å)", "O8 and O9": "1 S at 1.49 to 1.50 Å and 3 Pb at 2.63 to 2.85 Å", "O12 and O15": "1 S at 1.46 to 1.49 Å and 2 Pb at 2.70 to 3.01 Å"}, "shortest_distances_of_other_pairs_Å": {"Si–Si": 3.09, "Zn–Si": 3.09, "Pb–Si": 3.24, "Pb–Zn": 3.32}, "lowest_mixture_of_other_formulas": [{"formula": "PbZnSiO4", "space_group": "Pna2_1", "share_of_atoms": 0.56, "formation_energy_eV_per_atom": -2.174, "structure_is_from": "the Materials Project"}, {"formula": "PbSO4", "space_group": "Pnma", "share_of_atoms": 0.24, "formation_energy_eV_per_atom": -1.587}, {"formula": "PbSiO3", "space_group": "P2/c", "share_of_atoms": 0.2, "formation_energy_eV_per_atom": -2.371, "structure_is_from": "the Materials Project"}], "energy_above_that_mixture_meV_per_atom": -2}, "measured": ["Measured at an unlisted temperature: a = 11.362 Å, b = 5.266 Å, c = 12.655 Å and β = 108.16° (Zeitschrift für Kristallographie 151, 287, 1980; COD 9011433). The relaxed volume is 0.4% smaller. In the measured cell, the relaxed fractional coordinates put every atom within 0.06 Å of its measured place.", "Measured: density 6.07 g/cm³ (queitite).", "Measured: density 6.07 g/cm³ (queitite, calculated from X-ray cell).", "Measured: volume 14.39 Å³/atom (diffraction)."], "notes_on_the_results": {"notes": ["Through its 4 to 8 O, each Pb shares edges with 0 to 3 Pb, 0 to 2 Zn, 0 to 1 Si and 0 to 1 S, and corners with 2 to 5 Pb, 0 to 3 Zn, 2 to 4 Si and 0 to 2 S. Through its 4 O, each Zn shares an edge with 1 Pb, and corners with 3 Pb and 4 Si. Through its 4 O, Si1 shares corners with 4 Pb, 3 Zn and 1 Si (Si–O–Si 137°). Through its 4 O, Si2 shares edges with 2 Pb, and corners with 4 Pb, 1 Zn and 1 Si (Si–O–Si 137°). Through its 4 O, Si3 shares an edge with 1 Pb, and corners with 3 Pb and 4 Zn. Through its 4 O, S shares edges with 3 Pb, and corners with 4 Pb.", "The formation energy is relative to fcc Pb, hcp Zn, diamond Si, orthorhombic S₈ and O₂ molecules.", "The relaxed crystal is itself among the listed phases, one from the Materials Project, and the Materials Project or the COD lists a sample in its space group.", "No moments survive from a start with parallel spins.", "The band gap is indirect, from Γ to a point near k = (0.11, 0, 0.23). At their nearest, the two edges' k-points lie 0.15 Å⁻¹ apart. The least direct gap lies at Γ. Here k is in the reciprocal axes of the conventional cell.", "Its band edges weren't searched for again with spin–orbit coupling, so its gap with that may be too wide."]}, "run_times": {"relaxation_and_ground_state": ["The learned potential PET-MAD, first guess at the structure, which DFT may not use (50 atoms): 21 s on 4 vCPUs (AMD EPYC).", "r²SCAN single point (50 atoms, 16 k-points, spin-polarised): 26 s on 16 vCPUs (AMD EPYC).", "r²SCAN single point (50 atoms, 12 k-points): 23 s on 4 vCPUs (AMD EPYC).", "r²SCAN relaxation, 2 runs (50 atoms): 36 s (16 k-points, 8 steps) and 38 s (60 k-points, 2 steps) on 16 vCPUs (AMD EPYC).", "r²SCAN single point with band energies, 3 runs (50 atoms, 16 k-points): from 21 s (bands at 11 k-points) to 51 s (bands at 22 k-points) on 16 vCPUs (AMD EPYC), summing to 2.0 min.", "r²SCAN+SOC single point with band energies (50 atoms, 12 k-points, bands at 14 k-points): 2.4 min on 16 vCPUs (AMD EPYC).", "Together these used 1.7 vCPU-hours."]}}